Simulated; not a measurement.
{"formula": "FePtAl2", "space_group": "Fm-3m", "property": "Bader charges", "method": {"name": "r²SCAN, with Bader's analysis of the density", "program": "our DFT code", "known_error": "In our tests on over 100 crystals, our DFT code's and VASP's mean charges of an element differed by 0.01 e in the median, and by about 0.3 e at most, in perchlorates, where our DFT code's match a calculation with all the electrons."}, "notes": ["A Bader charge is not an oxidation state: in a salt it's usually smaller, and in an alloy it also counts how the atoms share the space.", "Our own script averages the atoms' charges, and gives any maximum of the density on a bond between two like atoms of a non-metal or metalloid to those atoms.", "Electrons between the atoms, as in an electride, count as an atom's unless the density has a maximum there.", "The values leave out spin–orbit coupling.", "The remaining notes are on the crystal's structure and ground state.", "r²SCAN puts the magnetic metals Cr, Fe and Co too low in energy beside many of their compounds, so one that has been made can seem unstable, most of all where that element is among its competing phases.", "r²SCAN can give a metal moments that are too large, or that the real one lacks, and can choose the wrong order."], "caution": "The crystal's structure or ground state is in some doubt; see the notes after the results.", "structure": {"cell": {"a": 5.956}, "sites": [["Fe", "4a", 0, 0, 0], ["Pt", "4b", 0.5, 0.5, 0.5], ["Al", "8c", 0.25, 0.25, 0.25]], "relaxed_in": "r²SCAN", "starting_structure": "a calculated one from the Alexandria database"}, "values": {"mean_charges_e": {"Fe": -0.78, "Pt": -3.29, "Al": 2.04}, "mean_basin_volumes_Å3": {"Fe": 15.2, "Pt": 27.1, "Al": 5.3}}, "ground_state": {"method": "r²SCAN", "program": "our DFT code", "energy_above_hull_meV_per_atom": 75, "magnetic_order": "antiferromagnetic"}, "notes_on_the_results": {"notes": ["The remaining notes are on the crystal's structure and ground state.", "Learned potentials relaxed some other structures of this formula and put them higher, and DFT didn't calculate them, so one may still be lower.", "In its magnetic order, a distortion strains the crystal by up to 1.7%, which is averaged out in the structure that is given."]}, "run_times": {"this_property": ["Our DFT code, r²SCAN single point with Bader charges (16 atoms, 432 k-points, spin-polarised): 34 s on 16 vCPUs (AMD EPYC)."]}}